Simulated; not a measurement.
{"formula": "Cs2HfF6", "space_group": "P-3m1", "property": "Bader charges", "method": {"name": "r²SCAN, with Bader's analysis of the density", "program": "our DFT code", "known_error": "In our tests on over 100 crystals, our DFT code's and VASP's mean charges of an element differed by 0.01 e in the median, and by about 0.3 e at most, in perchlorates, where our DFT code's match a calculation with all the electrons."}, "notes": ["A Bader charge is not an oxidation state: in a salt it's usually smaller, and in an alloy it also counts how the atoms share the space.", "Our own script averages the atoms' charges, and gives any maximum of the density on a bond between two like atoms of a non-metal or metalloid to those atoms.", "The values leave out spin–orbit coupling.", "The remaining notes are on the crystal's structure and ground state.", "The gap of a halide in r²SCAN is typically 25 to 35% too narrow, by our tests."], "caution": "The crystal's structure or ground state is in some doubt; see the notes after the results.", "structure": {"cell": {"a": 6.382, "c": 4.982}, "sites": [["Cs", "2d", "1/3", "2/3", 0.3033], ["Hf", "1a", 0, 0, 0], ["F", "6i", 0.1514, 0.8486, 0.7778]], "relaxed_in": "r²SCAN", "starting_structure": "a measured one from the Crystallography Open Database"}, "values": {"mean_charges_e": {"Cs": 0.94, "Hf": 2.88, "F": -0.79}, "mean_basin_volumes_Å3": {"Cs": 33.8, "Hf": 9.7, "F": 16.4}}, "ground_state": {"method": "r²SCAN", "program": "our DFT code", "energy_above_hull_meV_per_atom": 0, "magnetic_order": "none"}, "notes_on_the_results": {"notes": ["The remaining notes are on the crystal's structure and ground state.", "Learned potentials relaxed some other structures of this formula and put them higher, and DFT didn't calculate them, so one may still be lower."]}, "run_times": {"this_property": ["Our DFT code, r²SCAN single point with Bader charges (9 atoms, 243 k-points): 9 s on 4 vCPUs (AMD EPYC)."]}}